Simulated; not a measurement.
{"formula": "La2Zr2O7", "space_group": "C2/m", "property": "doping limits", "method": {"name": "r²SCAN supercells of the charged native defects, at one k-point, corrected for their size, and set against HSE06's band edges", "program": "VASP 6.6.1, with our DFT code for the band edges and the permittivity, and pydefect 0.10.1 for the correction", "known_error": "Where two crystals' limits differed by 0.75 eV or more, the one with the lower value had reached the higher measured carrier density in 26 of 26 p-type pairs, mostly against three oxides, and 36 of 47 n-type ones, and in wide gaps the limits can be too hopeful by 0.7 eV or more."}, "notes": ["The limits are from vacancies of La, Zr and O; interstitial La, Zr and O; the antisites O on La, O on Zr, La on O, Zr on O, Zr on La and La on Zr. Net charges are in brackets, with any spin. With its electrons paired, each is taken at its usual charges, or, if it has none, at growing charges of both signs, up to one that is too great for it, and beyond 4 only as far as its ions' full charges lead. Unpaired electrons are tried where one of those states has a level for them. A listed state needn't be the defect's stable one anywhere in the gap, and at a high charge may include carriers that the host traps beside it. The supercell has 55 atoms, and its images lie 9.9 Å apart. There, at one mean-value k-point, away from Γ, VASP relaxed 110 defect structures with PBEsol, and then, with r²SCAN, each defect's best at each charge that it held. A relaxation stops, often at its first step in the second functional, once it is predicted to gain under 4 meV more in the first or 8 meV in the second, and that gain is counted. One that runs out of steps may have up to 50 meV left. The size correction (after Kumagai and Oba) uses a static permittivity of 10.1 to 15.3 by axis.", "A limit is the Fermi level at which the first of these native defects costs nothing, and says nothing of whether a dopant dissolves or is shallow.", "The remaining notes are on the crystal's structure and ground state.", "The gap in r²SCAN is typically 20 to 30% too narrow, by our tests."], "caution": "Some of these results are doubtful; see the notes after them.", "structure": {"cell": {"a": 7.189, "b": 10.04, "c": 5.651, "beta": 100.51}, "sites": [["La", "4g", 0, 0.3072, 0], ["Zr", "4i", 0.2531, 0, 0.4023], ["O", "2c", 0, 0, 0.5], ["O", "4i", 0.4412, 0, 0.7195], ["O", "8j", 0.2327, 0.1642, 0.2057]], "relaxed_in": "r²SCAN", "starting_structure": "a calculated one from the Alexandria database"}, "values": {"host_band_gap_eV": 5.64, "p_type_limit_above_valence_band_eV": 1.67, "n_type_limit_below_conduction_band_eV": 0.18, "growth_for_these_limits": "the best for each doping"}, "ground_state": {"method": "r²SCAN", "program": "our DFT code", "energy_above_hull_meV_per_atom": 156, "magnetic_order": "none"}, "notes_on_the_results": {"notes": ["Aligned by the mean electrostatic potential, HSE06's valence-band top lies 0.69 eV below r²SCAN's, and its conduction-band bottom 0.34 eV above r²SCAN's, whose gap is 4.61 eV with the supercell's settings. HSE06 can make a gap this wide too narrow, and both limits too hopeful. In our tests the limits were up to 0.7 eV too hopeful in main-group oxides and nitrides, and the gaps fell shortest in salts, while those of titanates and a tantalate were about right. The chemical potentials are bounded by the crystal's competing phases, calculated in our DFT code with r²SCAN at 0 K, and by O₂ at 1000 K and 1 bar, with free energies from CODATA and the NIST-JANAF tables. Any lower form of its own formula is ignored. These energies put the crystal 99 meV per atom above its competing phases of other formulas, so it is taken as level with them, which narrows the chemical potentials' range or fixes them. No growth is in equilibrium with so unstable a crystal. Its own atoms' chemical potentials are on average 0.10 eV higher than those that are used, and one element's may be many times that, which could shift a limit either way.", "p-type limit: 1.67 eV, counted from the valence-band top into the gap. With the Fermi level there, Zr on La (+) costs nothing. This is with chemical potentials, counted from the elements at 0 K, of −7.72 eV for La, −9.03 eV for Zr and −1.10 eV for O, in equilibrium with O₂ gas at 1000 K and 1 bar, solid ZrO₂ from the Materials Project and solid La₄Zr₃O₁₂ (structure by analogy). The limit depends on how stable solid La₄Zr₃O₁₂ really is, for which only a predicted structure was used.", "In that growth, with the Fermi level at the valence-band top, the formation energies, in the order in which the donors would pin it, are −1.67 eV for Zr on La (+), −4.09 eV for interstitial Zr (4+), −2.73 eV for interstitial La (3+), −1.80 eV for the O vacancy (2+), −4.42 eV for Zr on O (6+), −3.35 eV for La on O (5+), −1.96 eV for Zr on O (5+, spin 1/2), −0.93 eV for interstitial Zr (3+, spin 1/2), −1.11 eV for La on O (4+, spin 1/2), 0.58 eV for Zr on O (4+), 1.12 eV for interstitial La (2+, spin 1/2), 1.87 eV for La on O (3+), 2.94 eV for O on Zr (4+, spin 1), 2.92 eV for O on Zr (3+, spin 1/2), 4.17 eV for Zr on O (3+, spin 1/2), 1.48 eV for the O vacancy (+, spin 1/2), 5.96 eV for La on O (2+, spin 1/2), 6.37 eV for O on Zr (2+, spin 1), 8.12 eV for Zr on O (2+, spin 1), 6.02 eV for O on La (+, spin 1), 6.70 eV for O on Zr (+, spin 1/2), 10.66 eV for La on O (+, spin 1) and 12.27 eV for Zr on O (+, spin 3/2). Where a defect costs more at a greater charge, by these energies it never takes that charge with the Fermi level in the gap. For a lower form of La on O (5+) there is only a rough estimate from PBEsol, by which it would pin the Fermi level later. Zr on La (+) has 6 O at 2.09 to 2.23 Å, where La had 6 O at 2.35 to 2.49 Å.", "n-type limit: 0.18 eV, counted from the conduction-band bottom into the gap. With the Fermi level there, interstitial O (2−) costs nothing. By HSE06's edges that is too near the edge to tell whether n-type doping is hindered. This is with chemical potentials, counted from the elements at 0 K, of −1.24 eV for La, −0.39 eV for Zr and −5.42 eV for O, in equilibrium with solid ZrO₂ from the Materials Project, solid La₄Zr₃O₁₂ (structure by analogy) and solid ZrO (structure by analogy). The limit depends on how stable solid ZrO really is, for which only a predicted structure was used.", "In that growth, with the Fermi level at the conduction-band bottom, the formation energies, in the order in which the acceptors would pin it, are −0.35 eV for interstitial O (2−), 0.01 eV for La on Zr (−), 0.94 eV for the La vacancy (3−), 2.74 eV for O on Zr (6−), 2.38 eV for the Zr vacancy (4−), 5.06 eV for O on Zr (5−, spin 1/2), 4.36 eV for Zr on O (4−), 4.76 eV for O on La (4−, spin 1/2), 3.68 eV for Zr on O (3−, spin 1/2), 5.04 eV for La on O (4−, spin 1/2), 7.47 eV for O on La (5−), 4.49 eV for La on O (3−, spin 1), 4.65 eV for the Zr vacancy (3−, spin 1/2), 6.46 eV for O on Zr (4−), 3.76 eV for Zr on O (2−), 4.40 eV for La on O (2−, spin 1/2), 6.93 eV for O on La (3−), 4.92 eV for the La vacancy (2−, spin 1/2), 2.60 eV for interstitial O (−, spin 1/2), 9.32 eV for O on Zr (3−, spin 1/2), 3.97 eV for Zr on O (−, spin 1/2), 4.37 eV for La on O (−, spin 1), 10.00 eV for O on La (2−, spin 1/2), 12.88 eV for O on Zr (2−), 14.07 eV for O on La (−) and 15.90 eV for O on Zr (−, spin 1/2). Where a defect costs more at a greater charge, by these energies it never takes that charge with the Fermi level in the gap. For a lower form of O on La (5−), O on La (6−) and a lower form of O on Zr (6−) there is only a rough estimate from PBEsol, by which each would pin the Fermi level later. Interstitial O (2−) has 2 Zr at 2.12 to 2.46 Å and 1 La at 2.50 Å, and one O atom has moved 1.0 Å away from it.", "O on La (3+), O on La (2+) and O on Zr (5+) are left out, since each doesn't hold that charge here, and takes electrons from the valence band or from distant atoms. Whether a defect holds a charge was tested only in PBEsol or r²SCAN, so a state that is left out might be held with the Fermi level between r²SCAN's band edge and HSE06's.", "The remaining notes are on the crystal's structure and ground state.", "The crystal lies 156 meV per atom above another structure of this formula, a measured one (COD 2002248) in space group Fd-3m."]}, "run_times": {"this_property": ["Our DFT code, r²SCAN single point (11 atoms, 48 k-points): 8 s on 4 vCPUs (AMD EPYC).", "Our DFT code, HSE06 single point with band energies (11 atoms, 30 k-points, bands at 3 k-points): 62 s on 16 vCPUs (AMD EPYC).", "Our DFT code, r²SCAN single point with band energies (11 atoms, 80 k-points, bands at 4 k-points): 9 s on 4 vCPUs (AMD EPYC).", "Our DFT code, r²SCAN DFPT Γ-point phonons, permittivity and Born charges with their ground state (11 atoms, 48 k-points, further k-points of its own for the field's response): 24 s on 16 vCPUs (AMD EPYC).", "pydefect, finite-size charge corrections, 171 runs: 1 to 4 s each on 4 vCPUs, summing to 6.7 min.", "Its runs, timed or not, include those on the perfect crystal, and any on an element, but not those behind its hull of competing phases."]}}